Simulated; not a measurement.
{"formula": "BaIn", "space_group": "Cmcm", "property": "relaxed structure and formation energy", "method": {"name": "r²SCAN", "program": "dft", "known_error": "On alloys and other crystals with few anions or none in our tests, it missed measured formation enthalpies by 0.05 eV per atom and volumes by 1.5% on average."}, "notes": ["A learned potential took the relaxation's first steps, and DFT finished it. No distortion of lower symmetry was looked for, except any that an order of spins or orbitals brings, so the crystal may be unstable against one.", "The hull is built from a list of measured and predicted phases of these elements, in the same method. Most of those were relaxed by a learned potential and then loosely by DFT, which in a few left the potential's cell as it was.", "The states at the Fermi level are averaged over about 0.1 eV.", "A label such as Ba1 counts that element's sites, in the structure's order.", "The formation energy is relative to bcc Ba and tetragonal In."], "values": {"formation_energy_eV_per_atom": -0.58, "energy_above_hull_meV_per_atom": 0, "cohesive_energy_eV_per_atom": 2.8, "band_gap_eV": 0.0, "states_at_fermi_level_per_eV_per_atom": 0.27, "unenhanced_sommerfeld_coefficient_mJ_per_K2_per_mol_of_atoms": 0.65, "density_g_per_cm3": 5.74, "volume_Å3_per_atom": 36.49, "magnetic_order": "none", "dimensions_of_bonding": 3, "is_polar": false, "nearest_neighbours_Å": {"In–In": 3.26, "Ba–In": 3.48}, "neighbours": {"Ba1": "8 In (2 at 3.58, 4 at 3.79 and 2 at 4.11 Å) and 6 Ba (2 at 3.74, 2 at 4.17 and 2 at 4.25 Å)", "Ba2": "8 In (4 at 3.48, 2 at 3.62 and 2 at 3.99 Å) and 4 Ba (2 at 3.74 and 2 at 4.17 Å) [distorted anticuboctahedron]", "In": "3 In (1 at 3.26 and 2 at 3.40 Å) and 8 Ba at 3.48 to 4.11 Å"}, "lowest_mixture_of_other_formulas": [{"formula": "Ba3In2", "space_group": "P4_32_12", "share_of_atoms": 0.625, "formation_energy_eV_per_atom": -0.492, "structure_is_by_analogy": true}, {"formula": "BaIn2", "space_group": "Imma", "share_of_atoms": 0.375, "formation_energy_eV_per_atom": -0.655, "structure_is_from": "the Materials Project"}], "energy_above_that_mixture_meV_per_atom": -26}, "structure": {"cell": {"a": 8.243, "b": 12.696, "c": 5.579}, "sites": [["Ba", "4c", 0, 0.1264, 0.25], ["Ba", "4c", 0, 0.678, 0.25], ["In", "8g", 0.198, 0.4233, 0.25]], "relaxed_in": "r²SCAN", "before_relaxation": {"source": "a calculated one from the Materials Project", "space_group": "Cmcm", "cell": {"a": 8.3, "b": 12.76, "c": 5.593}, "sites": [["Ba", "4c", 0, 0.1249, 0.25], ["Ba", "4c", 0, 0.6774, 0.25], ["In", "8g", 0.1981, 0.4234, 0.25]]}}, "notes_on_the_results": {"notes": ["Another structure of this formula, one built by analogy with a form of CaIn, in space group I4/mmm, lies 8 meV per atom above the crystal.", "The relaxed crystal is itself among the listed phases, one from the Materials Project, and the Materials Project or the COD lists a sample in its space group.", "No moments survive from a start with parallel spins.", "Its electrons could fill whole bands, but these overlap the next by at least 1.04 eV."]}, "run_times": {"relaxation_and_ground_state": ["r²SCAN single point, 3 runs (8 atoms): from 5 s (120 k-points, light settings) to 24 s (120 k-points, spin-polarised, light settings) on 4 vCPUs, summing to 42 s.", "r²SCAN relaxation, 2 runs (8 atoms): 29 s (288 k-points, 6 steps) and 75 s (175 k-points, 7 steps) on 16 vCPUs (AMD EPYC).", "r²SCAN single point with band energies (8 atoms, 150 k-points, bands at 137 k-points): 10 s on 16 vCPUs (AMD EPYC).", "Together these used 33 vCPU-minutes."]}}